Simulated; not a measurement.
{"formula": "NiPSe3", "space_group": "R-3", "property": "effective masses", "method": {"name": "r²SCAN+rVV10 without spin–orbit coupling or phonons, as the bare bands' conductivity masses, averaged over each edge's carriers at 300 K", "program": "The DFT code and BoltzTraP2 26.3.1", "known_error": "We have no test on magnets, whose masses depend strongly on the functional."}, "notes": ["A carrier's mass is the harmonic mean over directions.", "The distance to the next band is the least at one k-point, among the states within 0.1 eV of the edge.", "The masses are averaged over magnetic domains.", "The moments are held in their order, which a real crystal may have lost at 300 K. Another order, even of nearly the same energy, can halve or double a heavy mass.", "The remaining notes are on the crystal's structure and ground state.", "Without a U, the gap in r²SCAN+rVV10 of a compound with moments on an open d shell can be several times too narrow.", "r²SCAN+rVV10 can choose the wrong magnetic order, or give one to a crystal that really has none."], "caution": "Some of these results are doubtful; see the notes after them.", "values": {"electron_mass_mₑ": 1.9, "electron_masses_by_direction_mₑ": {"in the ab plane": 1.5, "along c": 5.2}, "electron_density_of_states_mass_mₑ": 3.2, "effective_density_of_conduction_states_at_300_K_per_cm3": 1.4e+20, "distance_to_the_next_conduction_band_of_its_spin_eV": 0.06, "hole_mass_mₑ": 2.2, "hole_masses_by_direction_mₑ": {"in the ab plane": 2.0, "along c": 2.6}, "hole_density_of_states_mass_mₑ": 4.5, "effective_density_of_valence_states_at_300_K_per_cm3": 2.4e+20, "distance_to_the_next_valence_band_of_its_spin_eV": 0.01}, "structure": {"cell": {"a": 6.137, "c": 19.688}, "sites": [["Ni", "6c", 0, 0, 0.1666], ["P", "6c", 0, 0, 0.4443], ["Se", "18f", 0.0002, 0.3502, 0.4194]], "relaxed_in": "r²SCAN+rVV10", "starting_structure": "a calculated one from the Alexandria database"}, "ground_state": {"method": "r²SCAN+rVV10", "program": "dft", "energy_above_hull_meV_per_atom": 0, "magnetic_order": "antiferromagnetic"}, "notes_on_the_results": {"notes": ["The gap of these bands, 1.24 eV, is well under HSE06's, 2.41, but HSE06 can overstate the gaps of such compounds, so either may be the nearer.", "The magnetic cell is twice as large as the crystal's primitive cell. That folds the bands, so the next band can be the same one, brought from another wavevector.", "The remaining notes are on the crystal's structure and ground state.", "In its magnetic order, a distortion strains the crystal by up to 0.2%, which is averaged out in the structure that is given."]}, "run_times": {"this_property": ["r²SCAN+rVV10 single point with band energies, 6 runs (20 atoms, 90 k-points, spin-polarised): from 26 s (bands at 2 k-points) to 1.8 min (bands at 320 k-points) on 16 vCPUs (AMD EPYC), summing to 7.4 min.", "BoltzTraP2, band interpolation and Boltzmann transport (20 atoms, 16 bands, 588 irreducible k-points): 11 s on 4 vCPUs (AMD EPYC).", "Together these used 2.0 vCPU-hours."]}}